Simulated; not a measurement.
{"formula": "Na5AgP2", "space_group": "P6_3/mmc", "property": "refractive index and optical absorption", "method": {"name": "r²SCAN by independent particles, moved to HSE06's gap, without excitons, local fields, phonons or spin–orbit coupling", "program": "dft", "known_error": "In our tests on 54 crystals with direct gaps over 1.2 eV, it missed the refractive index measured below the gap by 3% on average, while Abbe numbers were about a quarter too high, and absorption near the edge was often only half the measured."}, "notes": ["The onsets share the error of HSE06's gap. In our tests on 80 compounds of Cu or Ag, HSE06 missed the measured gap by 0.35 eV on average, and was usually too narrow."], "caution": "Some of these results are doubtful; see the notes after them.", "structure": {"cell": {"a": 4.991, "c": 17.42}, "sites": [["Na", "2c", "1/3", "2/3", 0.25], ["Na", "4e", 0, 0, 0.1337], ["Na", "4f", "1/3", "2/3", 0.0511], ["Ag", "2d", "1/3", "2/3", 0.75], ["P", "4f", "1/3", "2/3", 0.6136]], "relaxed_in": "r²SCAN", "starting_structure": "a calculated one from the Alexandria database"}, "values": {"refractive_index_at_long_wavelengths": 2.57, "electronic_permittivity": 6.61, "refractive_index_at_589_nm": 3.28, "refractive_index_at_589_nm_by_polarisation": {"across c": 2.78, "along c": 4.1}, "birefringence_at_long_wavelengths": 0.551, "birefringence_at_589_nm": 1.312, "abbe_number": null, "onset_of_direct_absorption_at_1_per_μm_eV": 1.75, "onset_above_band_gap_eV": 0.51, "onset_of_direct_absorption_at_10_per_μm_eV": 2.25, "direct_absorption_at_589_nm_per_μm": 4.7, "efficiency_of_an_ideal_solar_cell_0.5_μm_thick_by_direct_absorption_percent": 20.3}, "ground_state": {"method": "r²SCAN", "program": "dft", "energy_above_hull_meV_per_atom": 19, "magnetic_order": "none"}, "notes_on_the_results": {"notes": ["Every transition is moved up by 0.19 eV, which makes the least direct gap 1.24 eV, as in HSE06. That is also its band gap.", "The transition across r²SCAN's least direct gap, at Γ, is forbidden or nearly so: its Kane energy 2|p|²/m is under 0.01 eV. The first transition at that point whose mean Kane energy is 1 eV or more lies 0.69 eV higher.", "Direct absorption that is under 1 per μm, but can still matter in a thick piece, begins at the least direct gap of 1.24 eV.", "Some polarisation reaches 1 per μm at 1.70 eV, and at 1.84 eV all of them do, a spread of 0.13 eV. By axis, it is first reached at 1.70 eV across c and 1.84 eV along c.", "Up to 8 eV, the mean ε₂, smoothed by 0.1 eV, has peaks of 8.2 at 3.2 eV and 13 at 4.0 eV.", "Light of 589 nm lies above the direct gap, so the index there is the real part of a complex one, which we haven't tested and which can change fast with the wavelength. The mean index rises by 0.0916 from 656 to 486 nm, for an Abbe number of 24.9, which doesn't count, since the crystal absorbs at or near those wavelengths.", "Sunlight (AM1.5G) offers 38.1 mA/cm² above the band gap of 1.24 eV, of which a film 500 nm thick on a mirror, with no reflection at its front, absorbs 23.6. With only the radiative loss of a perfect absorber with that gap, a film's efficiency would be 20.3%.", "The remaining notes are on the crystal's structure and ground state.", "At its size, the gap in r²SCAN is typically 20 to 40% too narrow, by our tests, and can be under half the real one."]}, "run_times": {"this_property": ["HSE06 single point (16 atoms, 72 k-points): 20 s on 16 vCPUs (AMD EPYC).", "r²SCAN single point with independent-particle optics (16 atoms, 98 k-points, 144 bands, k·p interpolation between the k-points): 68 s on 4 vCPUs (AMD EPYC).", "r²SCAN single point with independent-particle optics (16 atoms, 98 k-points, 1 k-point for the optics, 24 empty bands): 16 s on 4 vCPUs (AMD EPYC).", "Together these used 11 vCPU-minutes."]}}